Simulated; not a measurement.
{"molecule": "SnH2(NCMe)", "what": "The cross section and rate for the ionisation of (acetonitrile)dihydridotin by electrons, with its polarisability, in the gas", "formula": "C2H5NSn", "ligands": {"NCMe": "acetonitrile"}, "about": "Each species is calculated as one molecule in vacuum, in its lowest form found. Molecules are chosen to fill series, and some have never been made.", "series": ["The ions of MH2(NCMe), in the gas", "The ions of SnH2L (L neutral), in the gas"], "method": {"structure": "The lowest form found of the neutral, a singlet, from starts that the learned potential OrbMol-v2 proposed. It was relaxed in ωB97X-D3(BJ), in PySCF.", "cross_section": "The binary-encounter-Bethe (BEB) model of Kim and Rudd (Phys. Rev. A 50, 3954), a formula with no fitted constant, on the binding and kinetic energies of Hartree–Fock orbitals from PySCF 2.15.1. Those are in def2-TZVP. The level with the largest share (94%) of the orbital that ωB97X-D3(BJ)'s ion lacks is moved to ωB97M-V's vertical ionisation energy, as is any that lies above that, and the others keep Hartree–Fock's energies, which are often too deep. The rates depend strongly on those levels, so they're rougher than the peak. It's the total over all the ions that a collision gives, but leaves out excitation followed by autoionisation. Orbitals of like energies are listed together. Atoms beyond Ne have that basis uncontracted, and SBKJC core potentials, after Huo and Kim (Chem. Phys. Lett. 319, 576). Ionisation from those cores is left out.", "on_G₀W₀'s_levels": "The same sum, on ωB97X-D3(BJ)'s orbitals in that basis, with their binding energies from PySCF's G₀W₀ (density-fitted, by analytic continuation), and with no level moved. Each estimates a band of the photoelectron spectrum, without spin–orbit coupling, though beyond about 20 eV a real band often breaks up into satellites. Levels that DFT puts deeper than 40 eV only keep DFT's energies, and are marked so. A level's make-up is Löwdin's, in the free atoms' orbitals.", "dipole_and_polarisability": "ωB97M-V without its VV10 term, in PySCF, with all electrons in x2c-TZVPPall and diffuse functions. The polarisability is the electronic part alone, from the dipole in small static fields."}, "checks_against_measurements": ["On 13 measured peak cross sections of main-group molecules (etchants, CO2 and halides of Si, Ga, Ge and Sn), BEB on Hartree–Fock's levels is off by a mean of 1.54 Å² (20.6%), and it misses the limits that were set beforehand (20% in values, 50% in their differences, and 85% of those with the right sign). Its mean signed error is -9.8%, and its largest is 3.71 Å². Its differences between related molecules are 38% off, and 10 of the 11 that are clearly not zero have the right sign. On those 13, BEB on G₀W₀'s levels is off by 22.7%, and misses the limits too. On 7 more (alcohols, oxides of nitrogen and C2H2), which are too few to judge, the two are off by 12.5% and 20.6%, or 16.1% and 19.5% with a rough value for SiMe4.", "The rates, and the cross sections away from the peak, aren't checked.", "On 240 measured photoelectron bands up to 20 eV, of 50 small closed-shell molecules with no metal (matched in order), G₀W₀ is off by a mean of 0.24 eV (1.6%) and at most 1.0 eV, which passes the limit of 3% that was set beforehand. On 58 measured first bands of closed shells, many with heavy atoms, G₀W₀ is off by a mean of 0.15 eV (1.3%) and at most 0.5 eV, which passes the limit of 3% that was set beforehand. Radicals' aren't checked.", "On 16 measured polarisabilities (of hydrides, halides, three metallocenes and OsO4), ωB97M-V is off by a mean of 0.31 Å³ (3.6%), which passes the limit of 6% that was set beforehand, as do its trends. It had no case like this one, so this counts as unchecked."], "vertical_ionisation_energy_eV": {"ωB97M-V": 7.5, "PBE0-D3(BJ)": 7.45, "r²SCAN-D4": 7.43, "B2GP-PLYP-D3(BJ)": 7.53, "CCSD(T)": 7.6}, "Hartree–Fock_orbitals_[binding_eV,kinetic_eV,electrons]": [[7.3, 10.0, 2, "moved to the ionisation energy"], [10.1, 12.4, 2], [14.2, 36.6, 4], [14.5, 22.8, 2], [18.1, 26.9, 4], [18.4, 36.9, 2], [20.3, 41.1, 2], [29.3, 38.4, 2], [34.9, 60.8, 2], [308.2, 435.8, 4], [425.1, 602.0, 2]], "BEB_cross_section_Å²": {"8 eV": 0.238, "10 eV": 1.2, "12 eV": 2.36, "15 eV": 3.87, "20 eV": 6.29, "30 eV": 9.49, "50 eV": 11.5, "70 eV": 11.6, "100 eV": 10.8, "200 eV": 8.13, "500 eV": 4.61, "1000 eV": 2.76}, "its_peak": {"eV": 60, "Å²": 11.6}, "BEB_rate_coefficient_for_Maxwellian_electrons_m³_per_s": {"kT = 2 eV": {"value": 1.3e-15, "with_the_methods'_highest_and_lowest_ionisation_energies": [1.2e-15, 1.4e-15]}, "kT = 3 eV": {"value": 6.5e-15, "with_the_methods'_highest_and_lowest_ionisation_energies": [6.2e-15, 6.7e-15]}, "kT = 5 eV": {"value": 2.8e-14, "with_the_methods'_highest_and_lowest_ionisation_energies": [2.7e-14, 2.9e-14]}, "kT = 10 eV": {"value": 1.1e-13, "with_the_methods'_highest_and_lowest_ionisation_energies": [1.1e-13, 1.1e-13]}}, "on_G₀W₀'s_levels": {"G₀W₀_levels_[binding_eV,kinetic_eV,electrons,make-up]": [[7.5, 10.5, 2, "57% Sn 5p, 23% Sn 5s"], [9.8, 12.6, 2, "62% H 1s, 34% Sn 5p"], [13.4, 33.0, 2, "33% N 2p, 20% Sn 5s"], [13.6, 33.6, 2, "38% N 2p, 22% C 2p"], [13.8, 39.1, 2, "51% N 2p, 37% C 2p"], [16.8, 29.7, 4, "40% C 2p, 20% N 2p"], [17.1, 27.7, 2, "63% C 2p, 26% H 1s"], [18.5, 40.4, 2, "43% C 2p"], [26.0, 39.8, 2, "47% C 2s, 24% C 2p"], [29.9, 61.7, 2, "42% N 2s, 29% C 2s"], [282.0, 435.3, 4, "99% C 1s", "DFT's"], [393.7, 601.3, 2, "99% N 1s", "DFT's"]], "BEB_cross_section_Å²": {"8 eV": 0.222, "10 eV": 1.21, "12 eV": 2.43, "15 eV": 4.1, "20 eV": 6.79, "30 eV": 10.2, "50 eV": 12.3, "70 eV": 12.4, "100 eV": 11.5, "200 eV": 8.68, "500 eV": 4.91, "1000 eV": 2.93}, "its_peak": {"eV": 60, "Å²": 12.5}, "BEB_rate_coefficient_for_Maxwellian_electrons_m³_per_s": {"kT = 2 eV": 1.3e-15, "kT = 3 eV": 6.7e-15, "kT = 5 eV": 3e-14, "kT = 10 eV": 1.1e-13}, "agreement": "Its first level, at 7.52 eV, is within 1% of ωB97M-V's vertical ionisation energy. Its peak is 7% above that on Hartree–Fock's levels, and its rate at kT = 3 eV is 4% above theirs."}, "in_ωB97M-V": {"dipole_moment_D": 7.08, "mean_polarisability_Å³": 12.7}, "atoms_in_ωB97X-D3(BJ)_Å": "Sn 0.000 0.000 0.000; H -0.778 1.283 0.931; H 0.277 1.068 -1.378; C -4.500 -0.815 -1.988; C -3.190 -0.543 -1.411; N -2.163 -0.322 -0.959; H -4.682 -1.890 -1.993; H -5.268 -0.319 -1.394; H -4.532 -0.435 -3.010", "run_times": ["ωB97X-D3(BJ) relaxations of a neutral species, with its vibrations, and its single points in four functionals and with spin–orbit coupling, and its ions at that structure, its Hartree–Fock orbitals and its dipole in small fields, in PySCF (9 atoms): 518 s on 4 vCPUs (AMD EPYC).", "ωB97X-D3(BJ) single points of a neutral and its cation, with the neutral's Hartree–Fock orbitals and G0W0 levels, in PySCF (9 atoms): 37 s on 4 vCPUs (Intel Xeon)."]}